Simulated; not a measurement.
{"formula": "Na2Cu2TeO6", "space_group": "C2/m", "property": "magnetic ordering temperature, exchange couplings and magnons", "method": {"name": "r²SCAN+U (U = 3 eV on Cu) fit to collinear orders' energies, with a classical Monte Carlo", "program": "The DFT code and UppASD 6.0.2", "known_error": "Our tests had too few crystals with such spins to give its error."}, "notes": ["These values belong to the calculated collinear order, which may well not be the real one, and another order would have others.", "The couplings are from the energies of collinear orders, with the relaxed crystal held. 16 runs were made, in cells of up to 22 atoms. The k-meshes have 36 to 84 points.", "Without a U, this fit gave KCuF₃ five times its measured temperature, so with spins on Cu its temperatures may be far too high.", "The Curie–Weiss temperature is much rougher than an ordering temperature, and can have the wrong sign where couplings compete.", "A coupling's neighbours are the number of such pairs that an atom of its first site has, on average.", "With the same couplings, quantum spins S would have mean-field and Curie–Weiss temperatures (S + 1)/S times as large as these classical ones.", "With a U the couplings and magnons may still be too strong. Classical spins order too low, which can hide that in the temperature.", "The values leave out spin–orbit coupling.", "The remaining notes are on the crystal's structure and ground state.", "In our tests on ten oxides and oxychlorides of divalent Cu, the gap in r²SCAN with a U missed measured ones by 0.4 eV on average, and was from 1.0 too narrow to 0.4 too wide.", "r²SCAN+U can choose the wrong magnetic order, or give one to a crystal that really has none."], "caution": "Some of these results are doubtful; see the notes after them.", "values": {"neel_temperature_K": null, "mean_field_temperature_K": 59, "curie_weiss_temperature_K": -25, "model_keeps_the_order": null, "magnon_bandwidth_meV": null, "mean_spins_with_what_they_induce_μB": {"Cu": 1.0}, "chief_couplings": [{"pair": "Cu–Cu", "distance_Å": 2.85, "neighbours": 1, "spins": "parallel", "J_meV": 4.9}, {"pair": "Cu–Cu", "distance_Å": 3.23, "neighbours": 2, "spins": "half opposed", "J_meV": -0.6}, {"pair": "Cu–Cu", "distance_Å": 5.19, "neighbours": 4, "spins": "half opposed", "J_meV": 0.05}, {"pair": "Cu–Cu", "distance_Å": 5.81, "neighbours": 1, "spins": "opposed", "J_meV": -10.3}]}, "measured": ["The measured Weiss temperature is −87 K, fitted between 300 and 600 K, from the magnetic susceptibility (Xu et al., 2005).", "A measured Weiss temperature is the intercept of a fit, and depends on the range that is fitted and on the crystal field as well as on the exchange.", "Measured: Curie-Weiss temperature -87 K (fitted between 300 and 600 K, from the magnetic susceptibility)."], "structure": {"cell": {"a": 5.737, "b": 8.66, "c": 5.93, "beta": 114.17}, "sites": [["Na", "4g", 0, 0.1846, 0], ["Cu", "4h", 0, 0.3353, 0.5], ["Te", "2c", 0, 0, 0.5], ["O", "4i", 0.2428, 0, 0.3376], ["O", "8j", 0.1917, 0.1633, 0.7147]], "relaxed_in": "r²SCAN+U (U = 3 eV on Cu)", "starting_structure": "a measured one from the Crystallography Open Database"}, "ground_state": {"method": "r²SCAN+U", "program": "dft", "energy_above_hull_meV_per_atom": 0, "magnetic_order": "antiferromagnetic"}, "notes_on_the_results": {"notes": ["They are fitted to E = −Σ J e·e over pairs of unit vectors, so a positive J favours parallel spins. There are 7 couplings, out to 5.9 Å, which take in those of longer bonds. Of the couplings, 3 are too small to tell from none, and taken as none. The fit misses the energies by 0.06 meV per spin, where those energies span 15 meV per spin.", "All of one atom's couplings add up to: Cu +15.2 meV. In such a sum each counts as positive where it favours this order. In the model, parallel spins lie 11 meV per spin above this order, with the structure held.", "Cooled in UppASD, the model ends in a spiral or canted state, 0.03 meV per spin below this order. That gain is 0.4% of the cooled state's energy. In that state the Cu–Cu pairs at 3.23 Å that are parallel in this order have a mean cosine of −0.15, and the Cu–Cu pairs at 3.23 Å that are opposed in this order have a mean cosine of −0.05. The gain is under twice what the fit misses its own energies by, so it doesn't show which state is really lower.", "In a classical Monte Carlo (UppASD) the cooled state orders at 3.5 K, against 59 K in mean field. Since that state isn't the collinear order that was calculated, only the mean-field figure, which is nearly the same for both, is given as a value. In two directions or three the order has next to no stiffness against a slow twist, since its couplings are weak there, or cancel. The Monte Carlo's figure then rests on what little holds the order together, and on the shape of the sample that was simulated, so it isn't given as a value. Whether and where the real crystal orders would also depend on quantum fluctuations and on the anisotropy, which is left out."]}, "run_times": {"this_property": ["r²SCAN+U single point, 8 runs (22 atoms, spin-polarised): from 8 s (45 k-points) to 15 s (40 k-points) on 16 vCPUs (AMD EPYC), summing to 88 s.", "r²SCAN+U single point, 8 runs (spin-polarised): from 16 s (11 atoms, 84 k-points) to 31 s (22 atoms, 40 k-points) on 4 vCPUs (AMD EPYC), summing to 3.0 min.", "UppASD, classical Heisenberg Monte Carlo temperature scan with the model's ground state (4 spins and 16 couplings per cell, supercells of some thousands of spins): 27 s on 16 vCPUs (Intel Xeon).", "Together these used 42 vCPU-minutes."]}}